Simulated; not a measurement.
{"formula": "ZnTiF6", "space_group": "R-3", "property": "point defect", "of": {"defect": "Nb on Ti's site"}, "method": {"name": "HSE06 supercell at one k-point, with the atoms held where r²SCAN left them after a search in PBEsol, and corrected for its size", "program": "VASP 6.6.1, with our DFT code for the band gap and the permittivities, and pydefect 0.10.1 for the correction"}, "notes": ["Charges from +1 to −1 were calculated, in a supercell of 64 atoms whose images lie 10.3 Å apart. There, at one mean-value k-point, away from Γ, VASP relaxed eleven defect structures with PBEsol, and then, with r²SCAN, the best at each charge that the defect held. A relaxation stops, often at its first step in the second functional, once it is predicted to gain under 4 meV more in the first or 8 meV in the second, and that gain is counted. One that runs out of steps may have up to 50 meV left. The size correction (after Kumagai and Oba) uses a static permittivity of 8.3 to 9.2 by axis.", "Only the nearest neighbours are listed, so longer bonds may be left out.", "The remaining notes are on the crystal's structure and ground state.", "The gap of a halide in r²SCAN is typically 25 to 35% too narrow, by our tests."], "caution": "Some of these results are doubtful; see the notes after them.", "values": {"host_band_gap_eV": 6.54, "stable_charges": [1, 0], "transition_levels": [{"charges": "+1/0", "above_valence_band_eV": 5.02, "below_conduction_band_eV": 1.52}]}, "structure": {"cell": {"a": 5.147, "c": 13.513}, "sites": [["Zn", "3a", 0, 0, 0], ["Ti", "3b", 0, 0, 0.5], ["F", "18f", 0.0135, 0.4004, 0.2468]], "relaxed_in": "r²SCAN", "starting_structure": "a calculated one from the Materials Project"}, "ground_state": {"method": "r²SCAN", "program": "our DFT code", "energy_above_hull_meV_per_atom": 0, "magnetic_order": "none"}, "notes_on_the_results": {"notes": ["VASP then ran HSE06 on two of the defect's structures and on the perfect cell, with the atoms held. Those are the states that were stable in r²SCAN or might become so, with any other spin that lay lowest in PBEsol but that neither of the two could hold, and the hybrid hasn't tested any other charge. The valence-band top is the perfect cell's highest level, moved by r²SCAN's step from its k-point to the true top, and the gap of 6.5 eV is HSE06's by our DFT code.", "As the Fermi level rises through the gap, the defect's charge goes from +1 to 0. (+1/0) lies 5.02 eV above the valence-band top and 1.52 eV below the conduction-band bottom. No negative state was found to be stable in the gap.", "Counting from the valence-band top, the study from r²SCAN's energies, in the same gap, has (+1/0) at 5.16 eV.", "At a charge of +1, it has 6 F at 1.92 Å, where Ti had 6 F at 1.87 Å. At a charge of 0, with one unpaired electron and 93% of the atoms' spin on one Nb, it has 6 F at 1.99 to 2.02 Å, where Ti had 6 F at 1.87 Å.", "Where Nb has a partly filled d or f shell, its levels are less sure, since its structures and spins come from semilocal functionals, and a hybrid too can misplace such a shell. At a charge of −1 the extra electrons spread widely from each of the search's usual starting structures that settled in PBEsol, whose conduction band lies too low. A DX centre isn't ruled out.", "HSE06 often makes so wide a gap too narrow, by a few tenths of an eV or, in the widest, by over 2 eV, so levels may lie further from one edge or both than is given, and one just inside the true gap may be missed.", "The remaining notes are on the crystal's structure and ground state.", "An estimate puts this formula's other structure higher. It rests on a stored DFT result in ABINIT's r²SCAN, shifted by a fit to the scale of our DFT code's r²SCAN. Only the shift depends on a structure that a learned potential relaxed."], "on_the_method": {"known_error": "Twenty donors' levels were 0.13 eV from measured ones on average, but the eight deeper than 0.1 eV were 0.3 off and the worst 1.2."}}, "run_times": {"this_property": ["Our DFT code, r²SCAN single point (8 atoms, 98 k-points): 4 s on 4 vCPUs (AMD EPYC).", "Our DFT code, HSE06 single point (8 atoms, 4×4×4 k-mesh): 8 s on 16 vCPUs (AMD EPYC).", "Our DFT code, r²SCAN single point with band energies (8 atoms, 6×6×6 k-mesh, bands at 4 k-points): 6 s on 4 vCPUs (Intel Xeon).", "Our DFT code, r²SCAN DFPT Γ-point phonons, permittivity and Born charges with their ground state (8 atoms, 98 k-points, further k-points of its own for the field's response): 15 s on 16 vCPUs (AMD EPYC).", "pydefect, finite-size charge corrections, 12 runs: 2 to 3 s each on 4 vCPUs, summing to 28 s.", "Its runs, timed or not, include those on the perfect crystal, and the semilocal search for the defect's structures."]}}